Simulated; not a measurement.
{"formula": "CuGa2", "space_group": "Fm-3m", "property": "plasma frequency and Fermi velocity", "method": {"name": "r²SCAN", "program": "The DFT code and BoltzTraP2 26.3.1", "known_error": "In our tests on 28 metals, its plasma frequencies missed the measured ones by 13% in the median and were mostly too high, most of all in the magnets Fe and FeSn, at 1.7 and 2.6 times the measured."}, "notes": ["BoltzTraP2 interpolated the bands from 145 irreducible k-points. The sums over the Fermi surface are at 300 K, without spin–orbit coupling. The plasma frequency is Drude's, unscreened. All electrons are taken to have one mean free path λ, which isn't calculated. Correlations that make electrons heavier are left out."], "values": {"plasma_frequency_eV": 9.2, "rms_fermi_velocity_1e5_m_per_s": 13.3, "resistivity_times_mean_free_path_1e-16_ohm_m2": 7.86}, "structure": {"cell": {"a": 5.75}, "sites": [["Cu", "4a", 0, 0, 0], ["Ga", "8c", 0.25, 0.25, 0.25]], "relaxed_in": "r²SCAN", "starting_structure": "a calculated one from the Alexandria database"}, "ground_state": {"method": "r²SCAN", "program": "dft", "energy_above_hull_meV_per_atom": 0, "magnetic_order": "none"}, "notes_on_the_results": {"notes": ["On their own k-mesh, these sums have 0.29 states per eV and atom at the Fermi level."]}, "run_times": {"this_property": ["r²SCAN single point with band energies, 3 runs (3 atoms, 1,024 k-points): from 4 s (bands at 72 k-points) to 7 s (bands at 320 k-points) on 4 vCPUs (AMD EPYC), summing to 15 s.", "BoltzTraP2, band interpolation and Boltzmann transport, 2 runs (3 atoms, 4 bands): 8 s (145 irreducible k-points) and 9 s (72 irreducible k-points) on 4 vCPUs (Intel Xeon).", "Together these used 2.1 vCPU-minutes."]}}